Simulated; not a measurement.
{"title": "The residual resistivity of TiSi2 (C49) with Si on sites of Ti, 6.1 for each 100 of all its sites, which is 18% of its Ti sites", "composition, at.%": {"Ti": 27.3, "Si": 72.7}, "the perfect crystal": "TiSi2 (C49), Cmcm (63)", "series": ["The residual resistivity of TiSi2 (C49) with Si on sites of Ti", "The residual resistivity of TiSi2 (C49) with defects, about 6 for each 100 of all the crystal's sites", "The residual resistivity of silicides with Si on sites of the other element, about 6 for each 100 of all the crystal's sites"], "method": "The Kubo–Greenwood formula, summed by our own script on the levels and velocities of plane-wave PAW DFT in VASP 6.6.1, in r²SCAN, PBEsol and LDA, all on structures that PBEsol relaxed at 400 eV on 2×2×2 k-points. Each method has one self-consistent run on each cell, on 8 other inequivalent k-points, at 400 eV, with a Gaussian smearing of 0.1 eV and the PBE PAW datasets Si and Ti_pv. The runs have no spin, and no moments were tried. A periodic cell conducts perfectly by itself, so each one's conductivity, as a mean over directions, was summed with an added scattering rate η of 0.1 to 0.5 eV (a Lorentzian's half width), and fitted to 1/(ρ + aη) + cη. The result is the cells' mean ρ, and the extrapolation is our own. The atoms are at rest, so it leaves out phonons, as well as grain boundaries, surfaces, spin–orbit coupling and localisation beyond the cell.", "structures found by": "Three supercells of different shapes each had 66 Ti and 132 Si sites. In each, 12 random Ti atoms were replaced by Si. Each cell was shaken and relaxed on the learned potential PET-MAD, and PBEsol then relaxed its atoms and its cell. The disorder is frozen in, and wasn't annealed. We didn't calculate whether the crystal would hold so much, or would hold it in this form, so a real film may instead have other defects, clusters or a second phase.", "our tests": "We compared about 680 of our results with about 3 defects for each 100 sites, in PBEsol, with the dilute limit by another method and program, which they needn't match exactly. In hosts with ample carriers, about 530 defects with no spin gave a median of 0.99 times that limit, with four fifths between 0.78 and 1.22 times, and all between 0.3 and 2.5. Another 70 weak scatterers, whose limit is under 5 µΩ·cm, gave 0.8 to 2.3 times, and 34 that were run with spin 0.2 to 1.9. In semimetals and other hosts with few carriers, 46 gave 0.1 to 3.3 times. That leaves out the cases that we call unresolved and ten whose guests lay in another place, and no larger amount was compared. The functionals share these errors, so their spread is no bound on them.", "lab check": "This method narrowly passed its lab check on crystals. r²SCAN (or PBEsol, for three with moments) was off by a factor of 1.32 on average, where our limit for passing is 1.35, against the measured residual resistivities of 21 crystals with 2 to 26% of vacancies or solutes. It gave 0.6 to 1.3 times the measured value, but 3.5 times for one nitride whose perfect crystal is unstable. It put in the right order all ten pairs that differ only in amount, and whose measured values differ by over 20%. None had interstitials or exchanged atoms, and none was of NiAl, TiN, Ru, Mo, Rh or Ir.", "doubts": ["Some of these results are doubtful; see the notes after them."], "results": {"r²SCAN": {"the residual resistivity, in µΩ·cm": 145, "the same from each cell alone, µΩ·cm": [142, 152, 142], "the same from η of 0.2 to 0.6 eV, µΩ·cm": 153, "the same for the perfect crystal, which should give zero, µΩ·cm": 7.4, "states at the Fermi level, per eV and atom": 0.28, "the perfect crystal's states there": 0.24}, "PBEsol": {"the residual resistivity, in µΩ·cm": 141, "the same from each cell alone, µΩ·cm": [139, 146, 137], "the same from η of 0.2 to 0.6 eV, µΩ·cm": 149, "the same for the perfect crystal, which should give zero, µΩ·cm": 8.8, "states at the Fermi level, per eV and atom": 0.31, "the perfect crystal's states there": 0.26}, "LDA": {"the residual resistivity, in µΩ·cm": 143, "the same from each cell alone, µΩ·cm": [141, 148, 139], "the same from η of 0.2 to 0.6 eV, µΩ·cm": 150, "the same for the perfect crystal, which should give zero, µΩ·cm": 9.2, "states at the Fermi level, per eV and atom": 0.31, "the perfect crystal's states there": 0.26}}, "the methods' range, as % of their mean": 3, "the resistivity over the number of defects for each 100 of all the sites, µΩ·cm": {"r²SCAN": 24, "PBEsol": 23, "LDA": 24}, "each element's rough share of the states at the Fermi level within the atoms' spheres, in r²SCAN, %": {"Ti": 73, "Si": 27}, "the relaxed cells, in PBEsol": {"density, g/cm³": 3.9, "the perfect crystal's density, g/cm³": 4.13, "swelling over the perfect crystal with as many sites, % by volume (unsure by 0.5 points or more)": 2.3, "the largest principal strain of any cell against the perfect crystal, at equal volumes, % (unsure by up to 2 points)": 1.3, "rms move of the atoms from their sites, Å": 0.32, "shortest and typical distance from an atom of the first element to the nearest of the second, Å": {"Ti–Ti": [3.18, 3.29], "Ti–Si": [2.46, 2.56], "Si–Si": [2.28, 2.42]}}, "the first cell": {"vectors, Å": [[1.807, -6.799, -10.647], [14.214, -0.013, 3.516], [-0.004, -13.595, 7.096]], "atoms, Å": [["Si", 3.74, -7.75, -7.96], ["Si", 3.6, -19.68, -2.7], ["Si", 3.58, -17.07, -0.99], ["Si", 1.82, -3.38, 0.83], ["Si", 3.13, -12.48, -2.55], ["Si", 3.53, -7.58, -4.47], ["Si", 3.57, -6.04, -6.31], ["Si", 3.57, -3.4, -4.52], ["Si", 3.61, -10.01, -6.31], ["Si", 3.39, -11.96, -0.24], ["Si", 3.58, -7.54, -1.0], ["Si", 3.56, -5.89, -2.71], ["Si", 3.58, -3.4, -0.96], ["Si", 3.63, -10.12, -2.81], ["Si", 3.3, -7.71, 2.91], ["Si", 3.61, -6.08, 0.94], ["Si", 5.37, -10.05, -8.02], ["Si", 3.53, -9.97, 0.96], ["Si", 5.85, -7.86, -4.02], ["Si", 5.36, -14.41, -4.72], ["Si", 4.41, -12.29, -5.43], ["Si", 5.33, -10.16, -4.54], ["Si", 3.64, -10.22, 4.39], ["Si", 6.01, -8.04, -1.65], ["Si", 5.36, -14.49, -0.96], ["Si", 5.45, -12.94, -2.78], ["Si", 5.29, -10.29, -0.96], ["Si", 5.39, -17.08, -2.74], ["Si", 5.42, -14.48, 2.52], ["Si", 5.4, -12.86, 0.75], ["Si", 5.37, -10.23, 2.58], ["Si", 5.3, -17.08, 0.79], ["Si", 5.36, -14.4, 6.12], ["Si", 5.33, -12.83, 4.31], ["Si", 5.37, -10.25, 6.13], ["Si", 5.35, -3.4, -2.73], ["Si", 4.47, -5.67, 3.57], ["Si", 7.08, -7.67, -7.99], ["Si", 5.36, -12.83, 7.93], ["Si", 7.16, -17.19, -1.03], ["Si", 5.36, -3.3, 0.75], ["Si", 7.1, -15.3, 0.49], ["Si", 8.24, -7.92, -3.98], ["Si", 7.09, -6.32, -6.09], ["Si", 7.12, -16.95, 2.58], ["Si", 7.14, -10.11, -6.33], ["Si", 7.41, -6.76, 0.33], ["Si", 7.12, -5.95, -2.75], ["Si", 7.15, -3.4, -0.99], ["Si", 7.14, -10.29, -2.74], ["Si", 7.18, -7.65, 2.52], ["Si", 5.99, -5.4, 1.76], ["Si", 7.17, -3.35, 2.54], ["Si", 7.09, -10.24, 0.79], ["Si", 9.07, -14.49, -4.64], ["Si", 7.06, -6.02, 4.28], ["Si", 8.92, -10.25, -4.55], ["Si", 7.09, -10.3, 4.34], ["Si", 8.48, -8.01, -1.66], ["Si", 8.92, -14.45, -0.99], ["Si", 8.91, -12.89, -2.81], ["Si", 8.94, -10.33, -1.03], ["Si", 8.95, -17.05, -2.76], ["Si", 9.17, -8.62, 0.86], ["Si", 8.82, -14.53, 2.5], ["Si", 8.91, -12.87, 0.79], ["Si", 8.92, -10.41, 2.52], ["Si", 8.95, -17.06, 0.78], ["Si", 8.9, -8.49, 4.01], ["Si", 8.92, -14.42, 6.13], ["Si", 8.91, -12.89, 4.31], ["Si", 8.9, -10.15, 6.09], ["Si", 8.91, -3.38, -2.76], ["Si", 8.93, -0.8, 2.55], ["Si", 8.9, -12.76, 7.88], ["Si", 10.7, -17.04, -0.99], ["Si", 8.92, -3.4, 0.77], ["Si", 10.68, -7.64, -4.46], ["Si", 10.72, -6.03, -6.3], ["Si", 10.7, -17.01, 2.57], ["Si", 10.71, -10.23, -6.33], ["Si", 10.74, -7.52, -1.01], ["Si", 10.73, -5.92, -2.8], ["Si", 10.71, -3.38, -1.0], ["Si", 10.68, -10.19, -2.81], ["Si", 10.65, -7.51, 2.55], ["Si", 10.7, -5.91, 0.78], ["Si", 10.68, -3.4, 2.56], ["Si", 10.82, -10.37, 0.78], ["Si", 10.56, -7.66, 6.04], ["Si", 10.67, -5.94, 4.35], ["Si", 12.48, -10.22, -4.54], ["Si", 10.75, -10.25, 4.32], ["Si", 12.46, -14.4, -0.99], ["Si", 12.46, -12.85, -2.81], ["Si", 12.46, -10.18, -1.04], ["Si", 10.66, -10.21, 7.9], ["Si", 12.45, -14.47, 2.56], ["Si", 12.46, -12.82, 0.82], ["Si", 12.5, -10.16, 2.59], ["Si", 12.45, -17.05, 0.79], ["Si", 12.59, -14.51, 6.19], ["Si", 12.4, -12.94, 4.38], ["Si", 12.4, -10.15, 6.15], ["Si", 12.47, -17.03, 4.32], ["Si", 12.36, -0.74, 2.6], ["Si", 12.46, -12.78, 7.84], ["Si", 14.23, -17.02, -0.97], ["Si", 12.45, -3.43, 0.78], ["Si", 14.25, -7.6, -4.56], ["Si", 14.26, -19.55, 0.79], ["Si", 14.25, -17.07, 2.54], ["Si", 12.44, -3.4, 4.35], ["Si", 14.24, -7.62, -0.99], ["Si", 14.25, -5.99, -2.77], ["Si", 14.25, -3.42, -1.01], ["Si", 14.24, -10.16, -2.79], ["Si", 14.26, -11.82, 3.35], ["Si", 14.12, -1.55, 1.23], ["Si", 14.23, -7.57, 2.59], ["Si", 14.25, -6.0, 0.79], ["Si", 14.24, -3.51, 2.65], ["Si", 14.24, -10.18, 0.72], ["Si", 14.3, -7.45, 6.26], ["Si", 14.23, -5.96, 4.37], ["Si", 1.82, -10.17, -8.07], ["Si", 14.26, -9.86, 4.57], ["Si", 1.77, -13.96, -4.21], ["Si", 1.97, -12.46, -6.09], ["Si", 1.79, -10.19, -4.56], ["Si", 14.15, -10.25, 7.94], ["Si", 1.83, -14.48, -1.07], ["Si", 14.96, -12.58, 1.32], ["Si", 1.77, -10.04, -0.86], ["Si", 1.81, -17.05, -2.75], ["Si", 1.55, -14.71, 2.81], ["Si", 1.75, -13.15, 0.96], ["Si", 1.83, -10.07, 2.73], ["Si", 1.81, -17.06, 0.78], ["Si", 3.15, -15.06, -5.78], ["Si", 1.84, -14.39, 6.11], ["Si", 1.81, -12.84, 4.29], ["Si", 3.61, -17.12, -4.48], ["Si", 1.82, -3.41, -2.73], ["Ti", 1.84, -5.31, 2.62], ["Ti", 3.65, -15.11, -2.79], ["Ti", 3.56, -15.1, 0.82], ["Ti", 3.6, -15.0, 4.35], ["Ti", 3.57, -12.16, 2.54], ["Ti", 3.59, -1.39, 0.8], ["Ti", 3.58, -12.25, 6.12], ["Ti", 5.38, -19.08, -0.95], ["Ti", 5.32, -5.34, -4.52], ["Ti", 5.29, -8.2, 0.83], ["Ti", 5.36, -5.37, -0.9], ["Ti", 5.39, -8.27, 4.35], ["Ti", 7.16, -15.07, -2.77], ["Ti", 7.12, -12.18, -4.6], ["Ti", 7.18, -12.22, -1.02], ["Ti", 7.12, -15.0, 4.37], ["Ti", 7.13, -12.25, 2.56], ["Ti", 7.14, -1.37, 0.8], ["Ti", 7.14, -12.24, 6.11], ["Ti", 9.0, -8.22, -6.37], ["Ti", 8.94, -19.05, -0.95], ["Ti", 8.93, -5.35, -4.55], ["Ti", 8.98, -5.32, -1.03], ["Ti", 8.85, -5.38, 2.51], ["Ti", 10.7, -15.04, -2.73], ["Ti", 10.69, -12.22, -4.55], ["Ti", 10.69, -15.05, 0.78], ["Ti", 10.71, -12.25, -1.04], ["Ti", 10.68, -15.01, 4.34], ["Ti", 10.7, -12.26, 2.57], ["Ti", 10.69, -1.4, 0.77], ["Ti", 10.65, -12.17, 6.1], ["Ti", 12.46, -8.21, -6.3], ["Ti", 12.48, -19.02, -1.0], ["Ti", 12.48, -8.18, -2.79], ["Ti", 12.49, -5.42, -4.55], ["Ti", 12.47, -8.2, 0.79], ["Ti", 12.49, -5.39, -0.99], ["Ti", 12.44, -8.11, 4.36], ["Ti", 12.47, -5.38, 2.57], ["Ti", 14.26, -15.0, -2.72], ["Ti", 14.29, -12.18, -4.5], ["Ti", 14.18, -15.09, 0.78], ["Ti", 14.15, -12.17, -1.05], ["Ti", 14.24, -15.12, 4.32], ["Ti", 14.24, -12.11, 6.06], ["Ti", 1.83, -8.19, -9.86], ["Ti", 14.23, -12.25, 9.64], ["Ti", 1.79, -8.16, -6.3], ["Ti", 1.8, -5.44, -8.07], ["Ti", 1.77, -8.2, -2.71], ["Ti", 1.79, -5.4, -4.5], ["Ti", 1.8, -8.05, 0.87], ["Ti", 1.8, -5.39, -0.92]]}, "notes_on_the_results": {"doubts": ["In the relaxation up to 13 of a cell's atoms on sites moved by over 0.6 Å, so many of its defects may have changed their form, and the name says only how they began."]}, "run_times": ["relaxations with the learned potential PET-MAD, and not DFT, 4 runs (198 atoms): 38 to 148 s each on 4 vCPUs (AMD EPYC).", "PBEsol relaxation, in VASP, 13 runs (198 atoms): 1,616 to 5,572 s each on 32 vCPUs (AMD EPYC, Intel Xeon).", "r²SCAN single point with optical matrix elements, in VASP, 6 runs (198 atoms): 1,621 to 3,763 s each on 32 vCPUs (AMD EPYC, Intel Xeon).", "PBEsol single point with optical matrix elements, in VASP, 6 runs (198 atoms): 1,127 to 2,192 s each on 32 vCPUs (AMD EPYC, Intel Xeon).", "LDA single point with optical matrix elements, in VASP, 6 runs (198 atoms): 1,001 to 2,098 s each on 32 vCPUs (AMD EPYC, Intel Xeon)."]}